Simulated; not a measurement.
{"formula": "LiZnN", "space_group": "F-43m", "property": "relaxed structure and ground state", "method": {"name": "optB88-vdW", "program": "VASP 6.6.1", "in_general": "The crystal is relaxed with density functional theory in VASP, a plane-wave PAW code, using optB88-vdW, a nonlocal van der Waals functional, with spin. DFT starts from a learned potential's guess (PET-MAD or PET-OMat) where that lies near the starting structure, and from the starting structure too where the guess goes far. A few collinear magnetic orders are tried wherever a moment survives, and the relaxation keeps the starting symmetry unless such an order lowers it. All this is at 0 K, for perfectly ordered crystals, without zero-point energy, spin–orbit coupling or a Hubbard U. VASP gives the energies, forces and stresses, and our own optimiser moves the atoms and the cell, with the stress corrected for the finite cutoff."}, "structure": {"cell": {"a": 4.907}, "sites": [["Li", "4a", 0, 0, 0], ["Zn", "4b", 0.5, 0.5, 0.5], ["N", "4c", 0.25, 0.25, 0.25]], "relaxed_in": "optB88-vdW", "starting_structure": "a measured one from the Crystallography Open Database", "before_relaxation": {"space_group": "F-43m", "cell": {"a": 4.877}, "sites": [["Li", "4a", 0, 0, 0], ["Zn", "4b", 0.5, 0.5, 0.5], ["N", "4c", 0.25, 0.25, 0.25]]}}, "values": {"volume_Å3_per_atom": 9.85, "density_g_per_cm3": 4.85, "formation_energy_eV_per_atom": -0.419, "band_gap_eV": 0.63, "least_direct_gap_eV": 0.63, "magnetic_order": "none"}, "measured": ["Measured at an unlisted temperature: a = 4.877 Å (Juza and Hund, Naturwissenschaften 33, 121, 1946; COD 1528616). Cells that old were often given in kX units, and so may be 0.2% too short. The relaxed volume is 1.9% larger."], "notes_on_the_results": {"notes": ["Relaxed LiZnN: space group F-43m, 3 atoms in the primitive cell, 9.85 Å³ per atom, 4.85 g/cm³", "Neighbours: Li has 4 N at 2.12 Å and 6 Zn at 2.45 Å [LiN₄ tetrahedron]. Zn has 4 N at 2.12 Å and 6 Li at 2.45 Å [ZnN₄ tetrahedron]. N has 4 Li at 2.12 Å and 4 Zn at 2.12 Å [NLi₄Zn₄ cube]. The shortest Li–Li distance is 3.47 Å and Zn–Zn 3.47 Å.", "Formation energy: −0.419 eV per atom, from bcc Li (space group Im-3m), hcp Zn (space group P6_3/mmc) and N₂ molecules.", "Magnetism: no moments survive from a start with parallel spins.", "Band gap (optB88-vdW): 0.63 eV, direct, at Γ."]}, "run_times": {"this_calculation": ["VASP, optB88-vdW single point, 3 runs (3 atoms): from 10 s (864 k-points) to 11 s (6×6×6 k-mesh, spin-polarised, light settings) on 16 vCPUs (Intel Xeon), summing to 31 s.", "The learned potential PET-OMat, finite-difference Hessian to precondition DFT's relaxation (3 atoms): 10 s on 4 vCPUs (Intel Xeon).", "VASP, optB88-vdW relaxation (3 atoms, 7×7×7 k-mesh, 3 steps): 21 s on 16 vCPUs (AMD EPYC).", "VASP, optB88-vdW single point with band energies (3 atoms, 9×9×9 k-mesh, bands at 134 k-points): 20 s on 16 vCPUs (AMD EPYC).", "Together these used 20 vCPU-minutes."]}}